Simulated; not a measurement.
{"formula": "Ba2BiO4", "space_group": "C2", "property": "dielectric response", "method": {"name": "r²SCAN perturbation theory, at 0 K", "program": "dft", "known_error": "In our tests of r²SCAN on salts of Pb or Bi, without spin–orbit coupling, the static permittivity was typically 17% from the measured one and up to 68% (12 crystals), and no electronic permittivity under 10 was compared with a measurement."}, "notes": ["r²SCAN can greatly overstate the polar distortion of a salt of Pb or Bi, and the frequencies and the static permittivity may then be well off.", "The indices and the reflectance, at normal incidence, hold well below the gap and above the vibrations, and the polarisability is by Clausius and Mossotti's relation. A single permittivity is a mean over directions, and the single index and the reflectance follow from the mean electronic permittivity. The principal indices are listed lowest first, and the birefringence is their spread.", "Tensors have x along a and y in the plane of a and b, and a Born tensor is that of the atom at its site's listed position, with a row for each direction of the field. An element's sites are numbered in the structure's order.", "The listed frequencies are harmonic, at Γ and transverse, with each degenerate set given once. Stability away from Γ wasn't calculated.", "The static permittivity is for a cell that keeps its shape, so it leaves out any part from a piezoelectric strain.", "The remaining notes are on the crystal's structure and ground state.", "The ground state's two gaps alone don't show whether spin–orbit coupling has inverted the bands."], "caution": "Some of these results are doubtful; see the notes after them.", "structure": {"cell": {"a": 27.573, "b": 6.209, "c": 6.211, "beta": 103}, "sites": [["Ba", "4c", 0.0516, 0, 0.2902], ["Ba", "4c", 0.0522, 0.5297, 0.8173], ["Ba", "4c", 0.1984, 0.0335, 0.4581], ["Ba", "4c", 0.1993, 0.5081, 0.9323], ["Bi", "4c", 0.125, 0.0197, 0.8742], ["Bi", "4c", 0.1251, 0.5166, 0.3774], ["O", "4c", 0.041, 0.5565, 0.2634], ["O", "4c", 0.0452, 0.9921, 0.8257], ["O", "4c", 0.1135, 0.258, 0.6217], ["O", "4c", 0.1252, 0.2604, 0.1154], ["O", "4c", 0.125, 0.7772, 0.6348], ["O", "4c", 0.1342, 0.779, 0.1231], ["O", "4c", 0.2045, 0.0532, 0.9211], ["O", "4c", 0.2112, 0.467, 0.5213]], "relaxed_in": "r²SCAN", "starting_structure": "a guess, made by putting other elements into another crystal's structure, and relaxing or resizing it with learned potentials"}, "values": {"static_permittivity": 26.7, "electronic_permittivity": 7.2, "ionic_permittivity": 19.5, "refractive_index": 2.68, "principal_refractive_indices": [2.146, 2.906, 2.925], "birefringence": 0.779, "reflectance_below_the_gap": 0.209, "electronic_polarisability_Å3_per_formula_unit": 20.8, "static_permittivity_tensor": [[19.5, 0, 0.6], [0, 29.2, 0], [0.6, 0, 31.5]], "electronic_permittivity_tensor": [[4.83, 0, -0.9], [0, 8.55, 0], [-0.9, 0, 8.22]], "born_charges_e": [{"site": "Ba1", "mean": 2.68, "tensor": [[2.86, 0.09, 0.22], [0.04, 2.6, 0.04], [0.25, 0.1, 2.58]]}, {"site": "Ba2", "mean": 2.65, "tensor": [[3.12, -0.17, 0.04], [-0.27, 2.39, 0.01], [0.03, 0.01, 2.43]]}, {"site": "Ba3", "mean": 2.68, "tensor": [[3.09, -0.19, -0.04], [-0.13, 2.57, 0.08], [0.07, 0.07, 2.37]]}, {"site": "Ba4", "mean": 2.69, "tensor": [[2.91, 0.06, 0.12], [-0.14, 2.47, 0.04], [-0.08, 0.07, 2.71]]}, {"site": "Bi1", "mean": 5.61, "tensor": [[4.43, 0.26, -0.7], [-0.39, 6.24, -0.05], [-0.06, 0.12, 6.15]]}, {"site": "Bi2", "mean": 4.49, "tensor": [[4.38, -0.45, 0.44], [-0.56, 4.42, -0.2], [0.49, -0.17, 4.66]]}, {"site": "O1", "mean": -2.39, "tensor": [[-3.96, 0.18, -0.72], [0.11, -1.58, 0.05], [-0.6, 0.04, -1.64]]}, {"site": "O2", "mean": -2.6, "tensor": [[-3.11, -0.09, -0.07], [-0.09, -2.32, -0.03], [-0.15, -0.05, -2.37]]}, {"site": "O3", "mean": -2.77, "tensor": [[-1.7, -0.26, 0.43], [0.03, -3.28, 1.33], [0.04, 1.34, -3.32]]}, {"site": "O4", "mean": -2.67, "tensor": [[-1.71, 0.31, 0.31], [0.5, -3.27, -1.29], [0.21, -1.04, -3.03]]}, {"site": "O5", "mean": -2.71, "tensor": [[-1.71, 0.25, 0.36], [0.41, -3.14, -1.05], [0.19, -1.4, -3.27]]}, {"site": "O6", "mean": -2.58, "tensor": [[-1.7, -0.3, 0.35], [0, -3.06, 1.07], [0.1, 0.92, -2.99]]}, {"site": "O7", "mean": -2.56, "tensor": [[-3.05, -0.02, -0.16], [-0.12, -2.34, -0.1], [0.07, -0.04, -2.28]]}, {"site": "O8", "mean": -2.51, "tensor": [[-3.85, 0.07, -0.58], [0.05, -1.69, 0.07], [-0.57, 0.08, -1.99]]}], "infrared_active_frequencies_cm-1": [44, 44, 52, 63, 64, 67, 72, 73, 76, 78, 80, 83, 84, 90, 91, 96, 97, 98, 98, 100, 100, 103, 104, 107, 107, 108, 109, 117, 118, 118, 124, 130, 136, 140, 145, 147, 147, 149, 154, 159, 160, 176, 179, 183, 184, 192, 203, 209, 210, 214, 215, 216, 218, 249, 251, 251, 253, 257, 273, 287, 288, 291, 295, 305, 328, 358, 387, 404, 410, 432, 432, 435, 456, 456, 468, 484, 500, 506, 523, 530, 552], "permittivity_that_each_adds": [0.02, 0.08, 0.58, 0.01, 0.18, 0.01, 0.46, 0.23, 0.0, 0.0, 0.04, 0.03, 0.1, 0.21, 0.54, 0.08, 0.56, 0.0, 0.52, 0.02, 0.09, 0.73, 0.03, 0.11, 0.22, 0.47, 0.26, 0.01, 0.02, 0.09, 0.92, 0.0, 0.06, 0.23, 0.13, 0.6, 0.09, 0.94, 0.27, 1.2, 1.27, 0.19, 0.02, 0.07, 0.2, 0.11, 0.1, 0.59, 0.19, 0.49, 0.01, 0.04, 0.01, 1.41, 0.92, 0.55, 0.0, 1.59, 0.0, 0.02, 0.0, 0.01, 0.01, 0.01, 0.01, 0.18, 0.0, 0.04, 0.0, 0.28, 0.27, 0.2, 0.27, 0.28, 0.0, 0.0, 0.01, 0.0, 0.0, 0.0, 0.0], "other_optical_frequencies_cm-1": [], "highest_polar_longitudinal_frequency_cm-1": 554}, "ground_state": {"method": "r²SCAN", "program": "dft", "energy_above_hull_meV_per_atom": 0, "magnetic_order": "none"}, "notes_on_the_results": {"notes": ["The k-mesh may be coarse for the vibrations. It wasn't refined further, since a small error in their forces would change the static permittivity by under 4%.", "The least direct gap is only 0.87 eV in r²SCAN, whose gaps are usually too narrow, and spin–orbit coupling is left out, so the electronic permittivity and the figures that follow from it may be far off.", "Of the 19.5 that the ions add to the mean permittivity, 1.59 comes from the vibration at 257 cm⁻¹ (kinetic energy 73% O and 25% Bi). The lowest vibration that adds 0.1 or more is at 52 cm⁻¹ (52% O and 46% Ba), and adds 0.58. The polar vibrations' mean frequency, weighted by what each adds and taken over inverse squares, is 125 cm⁻¹.", "The lowest optical vibration's kinetic energy is 48% Bi, 42% Ba and 10% O, and the highest one's 98% O.", "Spin–orbit coupling may invert the bands, and these values, which leave it out, could then be far off.", "The remaining notes are on the crystal's structure and ground state.", "The crystal's relaxation began in space group P1 with 28 atoms in the primitive cell, and ended within 0.03 Å of the higher symmetry of space group C2.", "In r²SCAN, a gap as narrow as this crystal's is often half the real one, or less."]}, "run_times": {"this_property": ["r²SCAN DFPT Γ-point phonons, permittivity and Born charges with their ground state (28 atoms, 50 k-points, 320-point k-mesh for the field's response in a reduced basis): 2.4 h on 16 vCPUs (AMD EPYC)."]}}